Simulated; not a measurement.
{"formula": "CuOsF7", "space_group": "Imma", "property": "altermagnetism and spin splitting", "method": {"name": "r²SCAN+U (U = 3 eV on Cu)", "program": "dft", "known_error": "Its classing of a given order agreed with a second analysis for all 137 antiferromagnets in our tests, and r²SCAN overstated the largest splitting by 40% in the one metal that we set against photoemission (Yang et al., arXiv:2405.12575)."}, "notes": ["These values belong to the calculated collinear order, which may well not be the real one, and another order would have others.", "The remaining notes are on the crystal's structure and ground state.", "With spin–orbit coupling a gap in r²SCAN+U is usually too narrow, so it needn't be nearer the real one than the gap without.", "The magnetic orders were compared without spin–orbit coupling, which is strong on Os, and can change which is lowest.", "r²SCAN+U can choose the wrong magnetic order, or give one to a crystal that really has none."], "caution": "The crystal's structure or ground state is in some doubt; see the notes after the results.", "values": {"is_altermagnet": true, "largest_spin_moment_within_a_sphere_μB": 1.37, "wave_type": "d", "mean_splitting_in_the_top_1_eV_of_filled_states_eV": 0.022, "mean_splitting_in_the_bottom_1_eV_of_empty_states_eV": 0.035, "largest_splitting_in_those_filled_states_eV": 0.121, "is_clearly_below_other_sorts_of_order": false, "best_other_order_less_best_altermagnet_meV_per_magnetic_atom": 0.5}, "structure": {"cell": {"a": 7.041, "b": 11.169, "c": 6.938}, "sites": [["Cu", "4c", 0.25, 0.25, 0.25], ["Os", "4a", 0, 0, 0], ["F", "4e", 0, 0.25, 0.3301], ["F", "8h", 0, 0.0291, 0.7354], ["F", "16j", 0.1893, 0.1195, 0.0366]], "relaxed_in": "r²SCAN+U (U = 3 eV on Cu)", "starting_structure": "a guess, made by putting other elements into another crystal's structure, and relaxing or resizing it with learned potentials"}, "ground_state": {"method": "r²SCAN+U", "program": "dft", "energy_above_hull_meV_per_atom": 4, "magnetic_order": "antiferromagnetic"}, "notes_on_the_results": {"notes": ["In the calculated order, spins are opposed in all of the Cu–Cu pairs at 3.52 Å and in half of the Cu–Os pairs at 3.73 Å. The real crystal's pattern can be another.", "It is an altermagnet, of d-wave type. No translation or inversion takes one spin's atoms to the other's, but a twofold rotation does. So the two spins' bands are split, with a sign that changes across two surfaces through Γ. Of the orders that were searched, the best that isn't an altermagnet lies within 0.5 meV per Cu or Os atom of it, which is too close to rank. That compares the best order of each sort on the structure and k-points of the search's rougher runs, and so leaves out what each gains by relaxing. An order that alternates from cell to cell is no altermagnet. For each of the 5 distinct ways to double the cell, the one that is most like this order was also run, with no atom moved from this order's own relaxed structure. The lowest of those, which alternates across the (011) planes, lies 1.2 meV per Cu or Os atom higher. The energy that is given for the best other order counts the lowest of the doubled cells too.", "The splittings leave out spin–orbit coupling, and are between each band and the same band of the other spin at its k-point. A mean splitting is over a mesh of 251 k-points that is skewed to keep off the planes where symmetry allows no splitting. The largest splitting found in the top 1 eV of the filled states is 0.12 eV, between −0.50 and −0.38 eV from the valence top, at the zone-boundary point k = (0, 0.5, 0.5). Bands are paired in order of energy, which understates a splitting where they cross. Here k is in the reciprocal axes of the conventional cell. Spin–orbit coupling can quench or turn the moments of Os, so the real order is unsure.", "The remaining notes are on the crystal's structure and ground state.", "In rougher runs, whose k-points may differ, another magnetic order lies only 1.4 meV per Cu or Os atom above the one that is given, and has a gap in r²SCAN+U that is about 0.3 eV narrower.", "In its magnetic order, a distortion strains the crystal by up to 0.5% and shifts atoms by up to 0.02 Å, which is averaged out in the structure that is given.", "The crystal has moments on Os, which has no U, and in our tests on such compounds the gap in r²SCAN+U was typically a third of HSE06's."]}, "run_times": {"this_property": ["r²SCAN+U single point with band energies (18 atoms, 144 k-points, bands at 125 k-points, spin-polarised): 54 s on 16 vCPUs (Intel Xeon).", "r²SCAN+U single point, 6 runs (spin-polarised): from 22 s (18 atoms, 128 k-points) to 2.5 min (36 atoms, 64 k-points) on 16 vCPUs (Intel Xeon), summing to 9.8 min.", "Together these used 2.8 vCPU-hours."]}}